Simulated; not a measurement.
{"material": "monolayer InSe on CoSi₂(111)", "family": "contacts to monolayer semiconductors", "design": {"channel": "InSe", "contact": "CoSi2", "face": null}, "system": "monolayer InSe on CoSi₂(111)", "channel": "InSe", "contact": "CoSi₂", "contact_structure": "fluorite", "contact_face": "(111)", "method": "One unstrained sheet on a slab of the contact, relaxed in r²SCAN+rVV10 by our DFT code, with 0.1 eV of Gaussian smearing, from a structure that the learned potential PET-MAD had chosen and relaxed. The free sheet's HSE06 band edges, with spin–orbit shifts from r²SCAN in VASP, are placed by the electrostatic potential at the sheet's innermost atoms. The values are the cells' weighted mean.", "check_against_measurements": {"summary": "Against published spectra of 18 monolayers on clean conductors (such as those of Bruix et al.), hole barriers were 0.20 eV off (root mean square, and 0.64 at worst), and the change from one channel to another 0.13 eV off, while three monolayer transistors' electron barriers (Xing et al. and Liu et al.) were 0.16 to 0.63 eV under the calculated ones. The change from one contact to another is much less sure: in those spectra it was 0.23 eV off, no better than predicting no change (0.20), and in devices, mostly of thicker flakes that were calculated as one sheet, it was 0.34 eV off against 0.42, a gain that rests on one laboratory's series, with only 5 of 14 large calculated changes measured at half their size or more. One more measured contact gave no result, as its relaxation didn't settle. A later comparison, with one spectrum each of MoSSe, WSSe, PtTe₂, phosphorene, arsenene and PbI₂ (such as that of Sakano et al.), was worse: their hole barriers were 0.38 eV off (0.73 for phosphorene), and a change of channel 0.41 eV, against 0.73 for predicting none. Beyond those, only the dichalcogenides of Mo and W, PtSe₂, InSe and GaSe were compared. The other properties, the metallic compounds and most of the other contacts weren't.", "properties": {"electron barrier": {"bar": "missed, with an error of 0.23 eV in a change of contact in spectra, against 0.20 for predicting no change, though it met the bar in devices and, over all the spectra, for a change of channel", "least_change_taken_as_resolved": "0.45 eV"}, "hole barrier": {"bar": "missed, with an error of 0.23 eV in a change of contact in spectra, against 0.20 for predicting no change, though it met the bar in devices and, over all the spectra, for a change of channel", "least_change_taken_as_resolved": "0.45 eV"}}, "failed": {"a barrier's change between two contacts, against spectra": "an error in a change of 0.23 eV, against a bar of 0.40 and 0.20 for predicting no change, though it beat that against devices"}}, "limits": "This is an ideal, clean and static contact to an undoped sheet, unlike a metal that is evaporated straight onto one. The free sheet's edges are moved rigidly, which leaves out the contact's screening of the gap and the mixing of their states. Barriers read from transistors can be far lower. Only pure Fe, Co and Ni have spin, and no charge density wave is looked for, though a contact's free top layer can relax into one. The sheet can shift one thin slab's work function by up to about 0.3 eV.", "definitions": "The electron barrier is the sheet's conduction edge less the Fermi level, and the hole barrier the Fermi level less its valence edge. The spacing is between the two facing planes of atoms. The work of separation parts the two without letting either relax.", "free_sheet": {"structure": "GaSe type", "lattice_A": [4.007, 4.007], "ionisation_energy_eV": 6.473, "electron_affinity_eV": 4.061}, "values": {"electron_barrier_eV": 0.656, "hole_barrier_eV": 1.756, "work_function_of_slab_underside_eV": 5.109, "vacuum_level_change_on_adding_sheet_eV": -0.373, "rigid_work_of_separation_J_per_m2": 0.326, "spacing_between_outer_planes_A": 3.024}, "cells": [{"contact_thickness": "9 planes", "contact_strains": [0.026, 0.026], "area_A2": 166.87, "weight": 0.5, "values": {"electron_barrier_eV": 0.525, "hole_barrier_eV": 1.887, "work_function_of_slab_underside_eV": 5.048, "vacuum_level_change_on_adding_sheet_eV": -0.44, "rigid_work_of_separation_J_per_m2": 0.347, "spacing_between_outer_planes_A": 2.919}, "largest_force_eV_per_A": 0.025, "structure_from_learned_potential": {"cell_A": [[0.0, 13.881, 0.0], [-12.021, -6.941, 0.0], [0.0, 0.0, 29.917]], "symbols": ["In", "In", "Se", "Se", "In", "In", "Se", "Se", "In", "In", "Se", "Se", "In", "In", "Se", "Se", "In", "In", "Se", "Se", "In", "In", "Se", "Se", "In", "In", "Se", "Se", "In", "In", "Se", "Se", "In", "In", "Se", "Se", "In", "In", "Se", "Se", "In", "In", "Se", "Se", "In", "In", "Se", "Se", "Si", "Si", "Si", "Si", "Si", "Si", "Si", "Si", "Si", "Si", "Si", "Si", "Si", "Co", "Co", "Co", "Co", "Co", "Co", "Co", "Co", "Co", "Co", "Co", "Co", "Co", "Si", "Si", "Si", "Si", "Si", "Si", "Si", "Si", "Si", "Si", "Si", "Si", "Si", "Si", "Si", "Si", "Si", "Si", "Si", "Si", "Si", "Si", "Si", "Si", "Si", "Si", "Co", "Co", "Co", "Co", "Co", "Co", "Co", "Co", "Co", "Co", "Co", "Co", "Co", "Si", "Si", "Si", "Si", "Si", "Si", "Si", "Si", "Si", "Si", "Si", "Si", "Si", "Si", "Si", "Si", "Si", "Si", "Si", "Si", "Si", "Si", "Si", "Si", "Si", "Si", "Co", "Co", "Co", "Co", "Co", "Co", "Co", "Co", "Co", "Co", "Co", "Co", "Co", "Si", "Si", "Si", "Si", "Si", "Si", "Si", "Si", "Si", "Si", "Si", "Si", "Si"], "positions_A": [[-20.989, 1.476, 21.628], [-20.987, 1.465, 18.827], [-20.994, 3.791, 22.91], [-20.987, 3.775, 17.542], [-16.978, 1.48, 21.63], [-16.978, 1.478, 18.831], [-16.981, 3.795, 22.912], [-16.982, 3.792, 17.55], [-18.988, 4.95, 21.631], [-18.985, 4.947, 18.832], [-18.986, 7.265, 22.913], [-18.991, 7.259, 17.543], [-20.991, 8.423, 21.628], [-20.988, 8.423, 18.826], [-20.989, 10.736, 22.916], [-20.987, 10.732, 17.535], [-14.978, 4.956, 21.63], [-14.98, 4.95, 18.83], [-14.979, 7.272, 22.909], [-14.992, 7.272, 17.539], [-16.986, 8.425, 21.626], [-16.994, 8.425, 18.825], [-16.977, 10.738, 22.912], [-16.982, 10.741, 17.53], [-18.985, 11.889, 21.628], [-18.989, 11.886, 18.827], [-18.984, 14.204, 22.913], [-18.978, 14.198, 17.544], [-10.969, 4.952, 21.625], [-10.967, 4.942, 18.821], [-10.976, 7.267, 22.911], [-10.973, 7.255, 17.527], [-12.975, 8.422, 21.62], [-12.972, 8.409, 18.816], [-12.974, 10.735, 22.903], [-12.971, 10.732, 17.538], [-14.977, 11.893, 21.621], [-14.982, 11.893, 18.819], [-14.973, 14.203, 22.91], [-14.962, 14.211, 17.542], [-10.97, 11.892, 21.622], [-10.962, 11.894, 18.819], [-10.971, 14.201, 22.912], [-10.963, 14.203, 17.528], [-12.97, 15.366, 21.628], [-12.962, 15.367, 18.827], [-12.974, 17.679, 22.913], [-12.977, 17.681, 17.542], [0.001, 0.003, 14.239], [-0.93, 3.737, 14.24], [-3.693, 1.07, 14.233], [-6.476, -1.594, 14.221], [-9.258, -4.264, 14.231], [-1.855, 7.465, 14.231], [-4.628, 4.798, 14.236], [-7.399, 2.14, 14.238], [-10.18, -0.53, 14.237], [-2.769, 11.208, 14.222], [-5.558, 8.537, 14.22], [-8.331, 5.873, 14.236], [-11.097, 3.201, 14.241], [-3.082, 3.197, 13.641], [-4.022, 6.93, 13.635], [-6.787, 4.272, 13.639], [-9.554, 1.598, 13.64], [-0.316, 5.866, 13.641], [-4.934, 10.673, 13.631], [-7.723, 8.014, 13.635], [-10.487, 5.333, 13.641], [-1.237, 9.59, 13.636], [-5.845, 0.536, 13.635], [-8.633, -2.125, 13.635], [-11.41, -4.802, 13.642], [-2.15, -0.545, 13.635], [-1.54, 1.598, 12.932], [-2.472, 5.335, 12.931], [-5.241, 2.674, 12.931], [-8.01, 0.009, 12.93], [-10.791, -2.666, 12.932], [-3.394, 9.067, 12.928], [-6.18, 6.407, 12.93], [-8.942, 3.737, 12.931], [-11.71, 1.062, 12.931], [-4.31, -1.068, 12.928], [-7.097, -3.733, 12.928], [-9.874, 7.473, 12.931], [-0.613, 11.733, 12.931], [-10.48, 5.339, 11.36], [-11.405, -4.805, 11.36], [-2.158, -0.534, 11.36], [-4.932, 10.678, 11.36], [-7.706, 8.008, 11.36], [-0.308, 5.873, 11.36], [-3.082, 3.203, 11.36], [-5.857, 0.534, 11.36], [-8.631, -2.136, 11.36], [-1.233, 9.61, 11.36], [-4.007, 6.941, 11.36], [-6.781, 4.271, 11.36], [-9.556, 1.602, 11.36], [-1.541, 1.602, 10.626], [-2.466, 5.339, 10.626], [-5.24, 2.669, 10.626], [-8.014, 0.0, 10.626], [-10.788, -2.669, 10.626], [-3.391, 9.076, 10.626], [-6.165, 6.407, 10.626], [-8.939, 3.737, 10.626], [-11.713, 1.068, 10.626], [-4.315, -1.068, 10.626], [-7.09, -3.737, 10.626], [-9.864, 7.474, 10.626], [-0.616, 11.746, 10.626], [0.0, 0.0, 9.884], [-0.925, 3.737, 9.884], [-3.699, 1.068, 9.884], [-6.473, -1.602, 9.884], [-9.247, -4.271, 9.884], [-1.849, 7.474, 9.884], [-4.624, 4.805, 9.884], [-7.398, 2.136, 9.884], [-10.172, -0.534, 9.884], [-2.774, 11.212, 9.884], [-5.548, 8.542, 9.884], [-8.322, 5.873, 9.884], [-11.097, 3.203, 9.884], [-8.939, 3.737, 8.31], [-9.864, 7.474, 8.31], [-0.616, 11.746, 8.31], [-3.391, 9.076, 8.31], [-6.165, 6.407, 8.31], [-10.788, -2.669, 8.31], [-1.541, 1.602, 8.31], [-4.315, -1.068, 8.31], [-7.09, -3.737, 8.31], [-11.713, 1.068, 8.31], [-2.466, 5.339, 8.31], [-5.24, 2.669, 8.31], [-8.014, 0.0, 8.31], [0.0, 0.0, 7.591], [-0.925, 3.737, 7.591], [-3.699, 1.068, 7.591], [-6.473, -1.602, 7.591], [-9.247, -4.271, 7.591], [-1.849, 7.474, 7.591], [-4.624, 4.805, 7.591], [-7.398, 2.136, 7.591], [-10.172, -0.534, 7.591], [-2.774, 11.212, 7.591], [-5.548, 8.542, 7.591], [-8.322, 5.873, 7.591], [-11.097, 3.203, 7.591], [-10.48, 5.339, 7.0], [-11.405, -4.805, 7.0], [-2.158, -0.534, 7.0], [-4.932, 10.678, 7.0], [-7.706, 8.008, 7.0], [-0.308, 5.873, 7.0], [-3.082, 3.203, 7.0], [-5.857, 0.534, 7.0], [-8.631, -2.136, 7.0], [-1.233, 9.61, 7.0], [-4.007, 6.941, 7.0], [-6.781, 4.271, 7.0], [-9.556, 1.602, 7.0]]}, "structure_after_dft": {"cell_A": [[0.0, 13.881, 0.0], [-12.021, -6.941, 0.0], [0.0, 0.0, 29.917]], "symbols": ["In", "In", "Se", "Se", "In", "In", "Se", "Se", "In", "In", "Se", "Se", "In", "In", "Se", "Se", "In", "In", "Se", "Se", "In", "In", "Se", "Se", "In", "In", "Se", "Se", "In", "In", "Se", "Se", "In", "In", "Se", "Se", "In", "In", "Se", "Se", "In", "In", "Se", "Se", "In", "In", "Se", "Se", "Si", "Si", "Si", "Si", "Si", "Si", "Si", "Si", "Si", "Si", "Si", "Si", "Si", "Co", "Co", "Co", "Co", "Co", "Co", "Co", "Co", "Co", "Co", "Co", "Co", "Co", "Si", "Si", "Si", "Si", "Si", "Si", "Si", "Si", "Si", "Si", "Si", "Si", "Si", "Si", "Si", "Si", "Si", "Si", "Si", "Si", "Si", "Si", "Si", "Si", "Si", "Si", "Co", "Co", "Co", "Co", "Co", "Co", "Co", "Co", "Co", "Co", "Co", "Co", "Co", "Si", "Si", "Si", "Si", "Si", "Si", "Si", "Si", "Si", "Si", "Si", "Si", "Si", "Si", "Si", "Si", "Si", "Si", "Si", "Si", "Si", "Si", "Si", "Si", "Si", "Si", "Co", "Co", "Co", "Co", "Co", "Co", "Co", "Co", "Co", "Co", "Co", "Co", "Co", "Si", "Si", "Si", "Si", "Si", "Si", "Si", "Si", "Si", "Si", "Si", "Si", "Si"], "positions_A": [[-20.981, 1.47, 21.295], [-20.975, 1.454, 18.509], [-21.01, 3.791, 22.558], [-20.967, 3.76, 17.2], [-16.974, 1.48, 21.312], [-16.98, 1.482, 18.528], [-16.98, 3.794, 22.59], [-16.983, 3.793, 17.24], [-18.989, 4.944, 21.313], [-18.984, 4.95, 18.529], [-18.985, 7.262, 22.583], [-19.015, 7.257, 17.233], [-20.995, 8.425, 21.317], [-20.992, 8.439, 18.536], [-20.988, 10.734, 22.605], [-20.987, 10.731, 17.225], [-14.982, 4.957, 21.308], [-14.979, 4.95, 18.522], [-14.97, 7.285, 22.552], [-15.02, 7.264, 17.191], [-16.994, 8.42, 21.288], [-17.013, 8.424, 18.501], [-16.955, 10.737, 22.554], [-17.004, 10.745, 17.196], [-18.986, 11.883, 21.315], [-19.002, 11.88, 18.533], [-18.981, 14.203, 22.584], [-18.966, 14.186, 17.235], [-10.962, 4.952, 21.313], [-10.952, 4.94, 18.531], [-10.988, 7.282, 22.556], [-10.962, 7.237, 17.197], [-12.978, 8.422, 21.241], [-12.978, 8.403, 18.441], [-12.975, 10.731, 22.517], [-12.97, 10.733, 17.129], [-14.972, 11.893, 21.244], [-14.986, 11.904, 18.444], [-14.966, 14.186, 22.557], [-14.956, 14.241, 17.198], [-10.972, 11.886, 21.248], [-10.952, 11.896, 18.449], [-10.981, 14.181, 22.56], [-10.954, 14.222, 17.202], [-12.97, 15.374, 21.295], [-12.956, 15.387, 18.51], [-12.976, 17.68, 22.582], [-12.966, 17.7, 17.232], [0.013, -0.004, 14.291], [-0.926, 3.739, 14.307], [-3.689, 1.078, 14.285], [-6.477, -1.582, 14.267], [-9.263, -4.266, 14.281], [-1.846, 7.463, 14.285], [-4.636, 4.794, 14.288], [-7.399, 2.15, 14.303], [-10.176, -0.517, 14.289], [-2.755, 11.206, 14.269], [-5.562, 8.53, 14.266], [-8.337, 5.866, 14.303], [-11.086, 3.198, 14.307], [-3.078, 3.201, 13.706], [-4.031, 6.929, 13.7], [-6.791, 4.281, 13.7], [-9.544, 1.606, 13.7], [-0.313, 5.871, 13.705], [-4.931, 10.677, 13.698], [-7.732, 8.024, 13.699], [-10.486, 5.33, 13.701], [-1.233, 9.582, 13.699], [-5.832, 0.548, 13.7], [-8.627, -2.109, 13.698], [-11.408, -4.795, 13.706], [-2.138, -0.549, 13.7], [-1.537, 1.595, 13.082], [-2.473, 5.338, 13.083], [-5.248, 2.685, 13.069], [-7.999, 0.028, 13.07], [-10.786, -2.659, 13.082], [-3.392, 9.062, 13.083], [-6.197, 6.408, 13.072], [-8.942, 3.739, 13.061], [-11.696, 1.068, 13.068], [-4.303, -1.064, 13.084], [-7.1, -3.728, 13.084], [-9.877, 7.463, 13.069], [-0.603, 11.718, 13.07], [-10.48, 5.339, 11.434], [-11.405, -4.805, 11.434], [-2.158, -0.534, 11.434], [-4.932, 10.678, 11.434], [-7.706, 8.008, 11.434], [-0.308, 5.873, 11.434], [-3.082, 3.203, 11.434], [-5.857, 0.534, 11.434], [-8.631, -2.136, 11.434], [-1.233, 9.61, 11.434], [-4.007, 6.941, 11.434], [-6.781, 4.271, 11.434], [-9.556, 1.602, 11.434], [-1.541, 1.602, 10.765], [-2.466, 5.339, 10.765], [-5.24, 2.669, 10.765], [-8.014, 0.0, 10.765], [-10.788, -2.669, 10.765], [-3.391, 9.076, 10.765], [-6.165, 6.407, 10.765], [-8.939, 3.737, 10.765], [-11.713, 1.068, 10.765], [-4.315, -1.068, 10.765], [-7.09, -3.737, 10.765], [-9.864, 7.474, 10.765], [-0.616, 11.746, 10.765], [0.0, 0.0, 10.076], [-0.925, 3.737, 10.076], [-3.699, 1.068, 10.076], [-6.473, -1.602, 10.076], [-9.247, -4.271, 10.076], [-1.849, 7.474, 10.076], [-4.624, 4.805, 10.076], [-7.398, 2.136, 10.076], [-10.172, -0.534, 10.076], [-2.774, 11.212, 10.076], [-5.548, 8.542, 10.076], [-8.322, 5.873, 10.076], [-11.097, 3.203, 10.076], [-8.939, 3.737, 8.456], [-9.864, 7.474, 8.456], [-0.616, 11.746, 8.456], [-3.391, 9.076, 8.456], [-6.165, 6.407, 8.456], [-10.788, -2.669, 8.456], [-1.541, 1.602, 8.456], [-4.315, -1.068, 8.456], [-7.09, -3.737, 8.456], [-11.713, 1.068, 8.456], [-2.466, 5.339, 8.456], [-5.24, 2.669, 8.456], [-8.014, 0.0, 8.456], [0.0, 0.0, 7.809], [-0.925, 3.737, 7.809], [-3.699, 1.068, 7.809], [-6.473, -1.602, 7.809], [-9.247, -4.271, 7.809], [-1.849, 7.474, 7.809], [-4.624, 4.805, 7.809], [-7.398, 2.136, 7.809], [-10.172, -0.534, 7.809], [-2.774, 11.212, 7.809], [-5.548, 8.542, 7.809], [-8.322, 5.873, 7.809], [-11.097, 3.203, 7.809], [-10.48, 5.339, 7.22], [-11.405, -4.805, 7.22], [-2.158, -0.534, 7.22], [-4.932, 10.678, 7.22], [-7.706, 8.008, 7.22], [-0.308, 5.873, 7.22], [-3.082, 3.203, 7.22], [-5.857, 0.534, 7.22], [-8.631, -2.136, 7.22], [-1.233, 9.61, 7.22], [-4.007, 6.941, 7.22], [-6.781, 4.271, 7.22], [-9.556, 1.602, 7.22]]}}, {"contact_thickness": "12 planes", "contact_strains": [0.026, 0.026], "area_A2": 166.87, "weight": 0.5, "values": {"electron_barrier_eV": 0.786, "hole_barrier_eV": 1.626, "work_function_of_slab_underside_eV": 5.169, "vacuum_level_change_on_adding_sheet_eV": -0.306, "rigid_work_of_separation_J_per_m2": 0.304, "spacing_between_outer_planes_A": 3.13}, "largest_force_eV_per_A": 0.015, "structure_from_learned_potential": {"cell_A": [[0.0, 13.881, 0.0], [-12.021, -6.941, 0.0], [0.0, 0.0, 32.928]], "symbols": ["In", "In", "Se", "Se", "In", "In", "Se", "Se", "In", "In", "Se", "Se", "In", "In", "Se", "Se", "In", "In", "Se", "Se", "In", "In", "Se", "Se", "In", "In", "Se", "Se", "In", "In", "Se", "Se", "In", "In", "Se", "Se", "In", "In", "Se", "Se", "In", "In", "Se", "Se", "In", "In", "Se", "Se", "Si", "Si", "Si", "Si", "Si", "Si", "Si", "Si", "Si", "Si", "Si", "Si", "Si", "Co", "Co", "Co", "Co", "Co", "Co", "Co", "Co", "Co", "Co", "Co", "Co", "Co", "Si", "Si", "Si", "Si", "Si", "Si", "Si", "Si", "Si", "Si", "Si", "Si", "Si", "Si", "Si", "Si", "Si", "Si", "Si", "Si", "Si", "Si", "Si", "Si", "Si", "Si", "Co", "Co", "Co", "Co", "Co", "Co", "Co", "Co", "Co", "Co", "Co", "Co", "Co", "Si", "Si", "Si", "Si", "Si", "Si", "Si", "Si", "Si", "Si", "Si", "Si", "Si", "Si", "Si", "Si", "Si", "Si", "Si", "Si", "Si", "Si", "Si", "Si", "Si", "Si", "Co", "Co", "Co", "Co", "Co", "Co", "Co", "Co", "Co", "Co", "Co", "Co", "Co", "Si", "Si", "Si", "Si", "Si", "Si", "Si", "Si", "Si", "Si", "Si", "Si", "Si", "Si", "Si", "Si", "Si", "Si", "Si", "Si", "Si", "Si", "Si", "Si", "Si", "Si", "Co", "Co", "Co", "Co", "Co", "Co", "Co", "Co", "Co", "Co", "Co", "Co", "Co", "Si", "Si", "Si", "Si", "Si", "Si", "Si", "Si", "Si", "Si", "Si", "Si", "Si"], "positions_A": [[-20.99, 1.479, 24.639], [-20.988, 1.468, 21.838], [-20.995, 3.794, 25.921], [-20.989, 3.778, 20.553], [-16.98, 1.482, 24.641], [-16.98, 1.481, 21.842], [-16.983, 3.798, 25.922], [-16.984, 3.795, 20.561], [-18.99, 4.952, 24.642], [-18.987, 4.949, 21.843], [-18.987, 7.267, 25.924], [-18.994, 7.262, 20.556], [-20.992, 8.426, 24.639], [-20.99, 8.426, 21.837], [-20.991, 10.738, 25.928], [-20.989, 10.734, 20.548], [-14.98, 4.959, 24.641], [-14.982, 4.954, 21.842], [-14.98, 7.275, 25.92], [-14.994, 7.275, 20.55], [-16.988, 8.428, 24.638], [-16.995, 8.428, 21.837], [-16.978, 10.74, 25.923], [-16.984, 10.744, 20.542], [-18.986, 11.892, 24.639], [-18.992, 11.888, 21.838], [-18.985, 14.207, 25.923], [-18.979, 14.2, 20.557], [-10.97, 4.955, 24.637], [-10.968, 4.945, 21.833], [-10.977, 7.27, 25.922], [-10.975, 7.257, 20.54], [-12.977, 8.425, 24.631], [-12.974, 8.412, 21.827], [-12.976, 10.737, 25.914], [-12.972, 10.735, 20.549], [-14.979, 11.896, 24.632], [-14.984, 11.896, 21.83], [-14.974, 14.206, 25.921], [-14.963, 14.214, 20.552], [-10.972, 11.895, 24.633], [-10.963, 11.897, 21.83], [-10.973, 14.204, 25.924], [-10.964, 14.206, 20.54], [-12.972, 15.368, 24.639], [-12.964, 15.369, 21.838], [-12.976, 17.681, 25.924], [-12.978, 17.684, 20.554], [0.0, 0.003, 17.244], [-0.931, 3.737, 17.246], [-3.694, 1.07, 17.237], [-6.476, -1.593, 17.225], [-9.26, -4.263, 17.235], [-1.856, 7.465, 17.235], [-4.629, 4.798, 17.24], [-7.4, 2.14, 17.244], [-10.181, -0.529, 17.242], [-2.769, 11.208, 17.226], [-5.559, 8.537, 17.224], [-8.332, 5.873, 17.241], [-11.097, 3.201, 17.246], [-3.083, 3.198, 16.645], [-4.024, 6.93, 16.639], [-6.788, 4.272, 16.643], [-9.555, 1.599, 16.644], [-0.317, 5.866, 16.645], [-4.935, 10.673, 16.636], [-7.724, 8.015, 16.639], [-10.488, 5.333, 16.645], [-1.238, 9.59, 16.64], [-5.846, 0.537, 16.64], [-8.634, -2.124, 16.64], [-11.412, -4.802, 16.646], [-2.151, -0.545, 16.64], [-1.541, 1.598, 15.94], [-2.473, 5.335, 15.94], [-5.242, 2.674, 15.939], [-8.01, 0.01, 15.938], [-10.792, -2.665, 15.94], [-3.395, 9.067, 15.936], [-6.181, 6.407, 15.937], [-8.943, 3.737, 15.938], [-11.711, 1.062, 15.939], [-4.31, -1.068, 15.937], [-7.098, -3.732, 15.936], [-9.876, 7.473, 15.939], [-0.614, 11.733, 15.938], [-10.48, 5.339, 14.367], [-11.405, -4.805, 14.367], [-2.158, -0.534, 14.367], [-4.932, 10.678, 14.367], [-7.706, 8.008, 14.367], [-0.308, 5.873, 14.367], [-3.082, 3.203, 14.367], [-5.857, 0.534, 14.367], [-8.631, -2.136, 14.367], [-1.233, 9.61, 14.367], [-4.007, 6.941, 14.367], [-6.781, 4.271, 14.367], [-9.556, 1.602, 14.367], [-1.541, 1.602, 13.638], [-2.466, 5.339, 13.638], [-5.24, 2.669, 13.638], [-8.014, 0.0, 13.638], [-10.788, -2.669, 13.638], [-3.391, 9.076, 13.638], [-6.165, 6.407, 13.638], [-8.939, 3.737, 13.638], [-11.713, 1.068, 13.638], [-4.315, -1.068, 13.638], [-7.09, -3.737, 13.638], [-9.864, 7.474, 13.638], [-0.616, 11.746, 13.638], [0.0, 0.0, 12.919], [-0.925, 3.737, 12.919], [-3.699, 1.068, 12.919], [-6.473, -1.602, 12.919], [-9.247, -4.271, 12.919], [-1.849, 7.474, 12.919], [-4.624, 4.805, 12.919], [-7.398, 2.136, 12.919], [-10.172, -0.534, 12.919], [-2.774, 11.212, 12.919], [-5.548, 8.542, 12.919], [-8.322, 5.873, 12.919], [-11.097, 3.203, 12.919], [-8.939, 3.737, 11.336], [-9.864, 7.474, 11.336], [-0.616, 11.746, 11.336], [-3.391, 9.076, 11.336], [-6.165, 6.407, 11.336], [-10.788, -2.669, 11.336], [-1.541, 1.602, 11.336], [-4.315, -1.068, 11.336], [-7.09, -3.737, 11.336], [-11.713, 1.068, 11.336], [-2.466, 5.339, 11.336], [-5.24, 2.669, 11.336], [-8.014, 0.0, 11.336], [0.0, 0.0, 10.618], [-0.925, 3.737, 10.618], [-3.699, 1.068, 10.618], [-6.473, -1.602, 10.618], [-9.247, -4.271, 10.618], [-1.849, 7.474, 10.618], [-4.624, 4.805, 10.618], [-7.398, 2.136, 10.618], [-10.172, -0.534, 10.618], [-2.774, 11.212, 10.618], [-5.548, 8.542, 10.618], [-8.322, 5.873, 10.618], [-11.097, 3.203, 10.618], [-10.48, 5.339, 9.883], [-11.405, -4.805, 9.883], [-2.158, -0.534, 9.883], [-4.932, 10.678, 9.883], [-7.706, 8.008, 9.883], [-0.308, 5.873, 9.883], [-3.082, 3.203, 9.883], [-5.857, 0.534, 9.883], [-8.631, -2.136, 9.883], [-1.233, 9.61, 9.883], [-4.007, 6.941, 9.883], [-6.781, 4.271, 9.883], [-9.556, 1.602, 9.883], [-7.398, 2.136, 8.306], [-8.322, 5.873, 8.306], [-11.097, 3.203, 8.306], [-1.849, 7.474, 8.306], [-4.624, 4.805, 8.306], [-9.247, -4.271, 8.306], [-12.021, -6.941, 8.306], [-2.774, 11.212, 8.306], [-5.548, 8.542, 8.306], [-10.172, -0.534, 8.306], [-0.925, 3.737, 8.306], [-3.699, 1.068, 8.306], [-6.473, -1.602, 8.306], [-10.48, 5.339, 7.591], [-11.405, -4.805, 7.591], [-2.158, -0.534, 7.591], [-4.932, 10.678, 7.591], [-7.706, 8.008, 7.591], [-0.308, 5.873, 7.591], [-3.082, 3.203, 7.591], [-5.857, 0.534, 7.591], [-8.631, -2.136, 7.591], [-1.233, 9.61, 7.591], [-4.007, 6.941, 7.591], [-6.781, 4.271, 7.591], [-9.556, 1.602, 7.591], [-8.939, 3.737, 7.0], [-9.864, 7.474, 7.0], [-0.616, 11.746, 7.0], [-3.391, 9.076, 7.0], [-6.165, 6.407, 7.0], [-10.788, -2.669, 7.0], [-1.541, 1.602, 7.0], [-4.315, -1.068, 7.0], [-7.09, -3.737, 7.0], [-11.713, 1.068, 7.0], [-2.466, 5.339, 7.0], [-5.24, 2.669, 7.0], [-8.014, 0.0, 7.0]]}, "structure_after_dft": {"cell_A": [[0.0, 13.881, 0.0], [-12.021, -6.941, 0.0], [0.0, 0.0, 32.928]], "symbols": ["In", "In", "Se", "Se", "In", "In", "Se", "Se", "In", "In", "Se", "Se", "In", "In", "Se", "Se", "In", "In", "Se", "Se", "In", "In", "Se", "Se", "In", "In", "Se", "Se", "In", "In", "Se", "Se", "In", "In", "Se", "Se", "In", "In", "Se", "Se", "In", "In", "Se", "Se", "In", "In", "Se", "Se", "Si", "Si", "Si", "Si", "Si", "Si", "Si", "Si", "Si", "Si", "Si", "Si", "Si", "Co", "Co", "Co", "Co", "Co", "Co", "Co", "Co", "Co", "Co", "Co", "Co", "Co", "Si", "Si", "Si", "Si", "Si", "Si", "Si", "Si", "Si", "Si", "Si", "Si", "Si", "Si", "Si", "Si", "Si", "Si", "Si", "Si", "Si", "Si", "Si", "Si", "Si", "Si", "Co", "Co", "Co", "Co", "Co", "Co", "Co", "Co", "Co", "Co", "Co", "Co", "Co", "Si", "Si", "Si", "Si", "Si", "Si", "Si", "Si", "Si", "Si", "Si", "Si", "Si", "Si", "Si", "Si", "Si", "Si", "Si", "Si", "Si", "Si", "Si", "Si", "Si", "Si", "Co", "Co", "Co", "Co", "Co", "Co", "Co", "Co", "Co", "Co", "Co", "Co", "Co", "Si", "Si", "Si", "Si", "Si", "Si", "Si", "Si", "Si", "Si", "Si", "Si", "Si", "Si", "Si", "Si", "Si", "Si", "Si", "Si", "Si", "Si", "Si", "Si", "Si", "Si", "Co", "Co", "Co", "Co", "Co", "Co", "Co", "Co", "Co", "Co", "Co", "Co", "Co", "Si", "Si", "Si", "Si", "Si", "Si", "Si", "Si", "Si", "Si", "Si", "Si", "Si"], "positions_A": [[-20.986, 1.475, 24.446], [-20.978, 1.469, 21.66], [-21.0, 3.792, 25.714], [-20.981, 3.783, 20.375], [-16.98, 1.482, 24.454], [-16.987, 1.483, 21.67], [-16.983, 3.796, 25.729], [-16.984, 3.794, 20.383], [-18.989, 4.949, 24.454], [-18.984, 4.954, 21.67], [-18.99, 7.265, 25.726], [-19.005, 7.261, 20.38], [-20.995, 8.425, 24.452], [-20.994, 8.435, 21.668], [-20.991, 10.736, 25.736], [-20.988, 10.733, 20.366], [-14.981, 4.955, 24.451], [-14.98, 4.947, 21.667], [-14.978, 7.275, 25.712], [-14.996, 7.263, 20.372], [-16.992, 8.421, 24.444], [-17.002, 8.417, 21.658], [-16.973, 10.736, 25.715], [-16.996, 10.734, 20.37], [-18.988, 11.887, 24.454], [-18.999, 11.883, 21.67], [-18.984, 14.203, 25.727], [-18.976, 14.193, 20.382], [-10.967, 4.952, 24.448], [-10.958, 4.944, 21.663], [-10.979, 7.271, 25.714], [-10.963, 7.255, 20.368], [-12.977, 8.423, 24.425], [-12.973, 8.412, 21.634], [-12.976, 10.734, 25.701], [-12.975, 10.735, 20.345], [-14.977, 11.892, 24.426], [-14.988, 11.896, 21.635], [-14.973, 14.199, 25.714], [-14.974, 14.221, 20.375], [-10.974, 11.891, 24.427], [-10.965, 11.901, 21.636], [-10.977, 14.198, 25.716], [-10.97, 14.219, 20.37], [-12.973, 15.371, 24.445], [-12.971, 15.38, 21.66], [-12.975, 17.681, 25.725], [-12.972, 17.691, 20.378], [0.007, -0.001, 17.246], [-0.925, 3.738, 17.254], [-3.693, 1.08, 17.239], [-6.478, -1.587, 17.227], [-9.26, -4.272, 17.236], [-1.84, 7.466, 17.239], [-4.628, 4.799, 17.244], [-7.4, 2.148, 17.254], [-10.174, -0.524, 17.245], [-2.758, 11.211, 17.228], [-5.555, 8.531, 17.226], [-8.332, 5.866, 17.253], [-11.086, 3.2, 17.257], [-3.078, 3.204, 16.655], [-4.017, 6.935, 16.652], [-6.785, 4.278, 16.652], [-9.547, 1.604, 16.652], [-0.309, 5.87, 16.655], [-4.93, 10.678, 16.654], [-7.721, 8.017, 16.652], [-10.484, 5.334, 16.653], [-1.231, 9.593, 16.652], [-5.841, 0.544, 16.652], [-8.629, -2.122, 16.652], [-11.408, -4.8, 16.655], [-2.147, -0.54, 16.652], [-1.538, 1.599, 15.975], [-2.468, 5.339, 15.975], [-5.244, 2.681, 15.971], [-8.006, 0.017, 15.971], [-10.786, -2.664, 15.975], [-3.389, 9.068, 15.978], [-6.182, 6.407, 15.972], [-8.94, 3.738, 15.967], [-11.7, 1.067, 15.97], [-4.308, -1.064, 15.978], [-7.095, -3.732, 15.978], [-9.872, 7.467, 15.971], [-0.607, 11.731, 15.971], [-10.48, 5.339, 14.388], [-11.405, -4.805, 14.388], [-2.158, -0.534, 14.388], [-4.932, 10.678, 14.388], [-7.706, 8.008, 14.388], [-0.308, 5.873, 14.388], [-3.082, 3.203, 14.388], [-5.857, 0.534, 14.388], [-8.631, -2.136, 14.388], [-1.233, 9.61, 14.388], [-4.007, 6.941, 14.388], [-6.781, 4.271, 14.388], [-9.556, 1.602, 14.388], [-1.541, 1.602, 13.67], [-2.466, 5.339, 13.67], [-5.24, 2.669, 13.67], [-8.014, 0.0, 13.67], [-10.788, -2.669, 13.67], [-3.391, 9.076, 13.67], [-6.165, 6.407, 13.67], [-8.939, 3.737, 13.67], [-11.713, 1.068, 13.67], [-4.315, -1.068, 13.67], [-7.09, -3.737, 13.67], [-9.864, 7.474, 13.67], [-0.616, 11.746, 13.67], [0.0, 0.0, 13.0], [-0.925, 3.737, 13.0], [-3.699, 1.068, 13.0], [-6.473, -1.602, 13.0], [-9.247, -4.271, 13.0], [-1.849, 7.474, 13.0], [-4.624, 4.805, 13.0], [-7.398, 2.136, 13.0], [-10.172, -0.534, 13.0], [-2.774, 11.212, 13.0], [-5.548, 8.542, 13.0], [-8.322, 5.873, 13.0], [-11.097, 3.203, 13.0], [-8.939, 3.737, 11.366], [-9.864, 7.474, 11.366], [-0.616, 11.746, 11.366], [-3.391, 9.076, 11.366], [-6.165, 6.407, 11.366], [-10.788, -2.669, 11.366], [-1.541, 1.602, 11.366], [-4.315, -1.068, 11.366], [-7.09, -3.737, 11.366], [-11.713, 1.068, 11.366], [-2.466, 5.339, 11.366], [-5.24, 2.669, 11.366], [-8.014, 0.0, 11.366], [0.0, 0.0, 10.698], [-0.925, 3.737, 10.698], [-3.699, 1.068, 10.698], [-6.473, -1.602, 10.698], [-9.247, -4.271, 10.698], [-1.849, 7.474, 10.698], [-4.624, 4.805, 10.698], [-7.398, 2.136, 10.698], [-10.172, -0.534, 10.698], [-2.774, 11.212, 10.698], [-5.548, 8.542, 10.698], [-8.322, 5.873, 10.698], [-11.097, 3.203, 10.698], [-10.48, 5.339, 9.973], [-11.405, -4.805, 9.973], [-2.158, -0.534, 9.973], [-4.932, 10.678, 9.973], [-7.706, 8.008, 9.973], [-0.308, 5.873, 9.973], [-3.082, 3.203, 9.973], [-5.857, 0.534, 9.973], [-8.631, -2.136, 9.973], [-1.233, 9.61, 9.973], [-4.007, 6.941, 9.973], [-6.781, 4.271, 9.973], [-9.556, 1.602, 9.973], [-7.398, 2.136, 8.397], [-8.322, 5.873, 8.397], [-11.097, 3.203, 8.397], [-1.849, 7.474, 8.397], [-4.624, 4.805, 8.397], [-9.247, -4.271, 8.397], [-12.021, -6.941, 8.397], [-2.774, 11.212, 8.397], [-5.548, 8.542, 8.397], [-10.172, -0.534, 8.397], [-0.925, 3.737, 8.397], [-3.699, 1.068, 8.397], [-6.473, -1.602, 8.397], [-10.48, 5.339, 7.706], [-11.405, -4.805, 7.706], [-2.158, -0.534, 7.706], [-4.932, 10.678, 7.706], [-7.706, 8.008, 7.706], [-0.308, 5.873, 7.706], [-3.082, 3.203, 7.706], [-5.857, 0.534, 7.706], [-8.631, -2.136, 7.706], [-1.233, 9.61, 7.706], [-4.007, 6.941, 7.706], [-6.781, 4.271, 7.706], [-9.556, 1.602, 7.706], [-8.939, 3.737, 7.117], [-9.864, 7.474, 7.117], [-0.616, 11.746, 7.117], [-3.391, 9.076, 7.117], [-6.165, 6.407, 7.117], [-10.788, -2.669, 7.117], [-1.541, 1.602, 7.117], [-4.315, -1.068, 7.117], [-7.09, -3.737, 7.117], [-11.713, 1.068, 7.117], [-2.466, 5.339, 7.117], [-5.24, 2.669, 7.117], [-8.014, 0.0, 7.117]]}}], "run_times": ["starting structure from the learned potential PET-MAD, 2 runs (165 to 204 atoms): 60 to 84 s each on 16 vCPUs (AMD EPYC).", "r²SCAN+rVV10 relaxation in our DFT code, 2 runs (165 to 204 atoms): 1,163 to 1,584 s each on 60 vCPUs (AMD EPYC).", "r²SCAN+rVV10 single point in our DFT code, 2 runs (165 to 204 atoms): 456 to 794 s each on 60 vCPUs (AMD EPYC).", "r²SCAN+rVV10 single points on the whole and its two parts in our DFT code, 2 runs (165 to 204 atoms): 449 to 560 s each on 60 vCPUs (AMD EPYC)."]}